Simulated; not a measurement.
{"formula": "LaHCl2", "space_group": "P6_3/mmc", "property": "refractive index and optical absorption", "method": {"name": "r²SCAN+rVV10 by independent particles, moved to HSE06's gap, without excitons, local fields, phonons or spin–orbit coupling", "program": "dft", "known_error": "In our tests on 54 crystals with direct gaps over 1.2 eV, it missed the refractive index measured below the gap by 3% on average, while Abbe numbers were about a quarter too high, and absorption near the edge was often only half the measured."}, "notes": ["Local fields would lower the index and the absorption most for light polarised perpendicular to its layers. In our tests on four layered semiconductors, that index less the one within the layers was 0.2 to 0.6 too high, so a large birefringence may be half the real one, and a small one many times too small or of the wrong sign. r²SCAN+rVV10 misplaces the f levels of La, so the transitions from or to them are unreliable.", "The onsets rest on HSE06's gap, which is too narrow in such halides, and leave out excitons, which lower a real edge and so take back part of that error. In our tests on five, that gap lay from 1.5 eV under the measured edge of absorption to 0.3 above it.", "The remaining notes are on the crystal's structure and ground state.", "The gap of a halide in r²SCAN+rVV10 is typically 25 to 35% too narrow, by our tests."], "values": {"refractive_index_at_long_wavelengths": 1.92, "electronic_permittivity": 3.68, "refractive_index_at_589_nm": 1.96, "refractive_index_at_589_nm_by_polarisation": {"across c": 2.01, "along c": 1.86}, "birefringence_at_long_wavelengths": 0.128, "birefringence_at_589_nm": 0.142, "abbe_number": 31, "onset_of_direct_absorption_at_1_per_μm_eV": 5.69, "onset_above_band_gap_eV": 0.0, "onset_of_direct_absorption_at_10_per_μm_eV": 5.71, "direct_absorption_at_589_nm_per_μm": 0, "efficiency_of_an_ideal_solar_cell_0.5_μm_thick_by_direct_absorption_percent": 0.0}, "structure": {"cell": {"a": 4.033, "c": 12.839}, "sites": [["La", "2b", 0, 0, 0.25], ["H", "2c", "1/3", "2/3", 0.25], ["Cl", "4f", "1/3", "2/3", 0.6116]], "relaxed_in": "r²SCAN+rVV10", "starting_structure": "a calculated one, made by putting other elements into a structure from the Materials Project or the Crystallography Open Database and relaxing it with the learned potential PET-OMat"}, "ground_state": {"method": "r²SCAN+rVV10", "program": "dft", "energy_above_hull_meV_per_atom": 0, "magnetic_order": "none"}, "notes_on_the_results": {"notes": ["Every transition is moved up by 0.86 eV, which makes the least direct gap 5.69 eV, as in HSE06. That is also its band gap.", "The transition across r²SCAN+rVV10's least direct gap, at Γ, is forbidden or nearly so: its Kane energy 2|p|²/m is under 0.01 eV. The first transition at that point whose mean Kane energy is 1 eV or more lies 0.17 eV higher. But absorption is strong just above that gap, so the transition across the least direct gap doesn't describe the edge.", "The polarisations' onsets lie close together: their spread, from where one reaches 1 per μm to where all do, is 0.05 eV.", "Up to 13 eV, the mean ε₂, smoothed by 0.1 eV, has peaks of 7.2 at 5.9 eV, 7.4 at 7.4 eV and 8.0 at 9.2 eV."]}, "run_times": {"this_property": ["HSE06 single point with band energies (8 atoms, 50 k-points, bands at 5 k-points): 11 s on 16 vCPUs (AMD EPYC).", "r²SCAN+rVV10 single point with independent-particle optics (8 atoms, 147 k-points, 85 bands, k·p interpolation between the k-points): 14 s on 4 vCPUs (AMD EPYC).", "r²SCAN+rVV10 single point with independent-particle optics (8 atoms, 147 k-points, 1 k-point for the optics, 44 empty bands): 7 s on 4 vCPUs (AMD EPYC).", "Together these used 4.3 vCPU-minutes."]}}